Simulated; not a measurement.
{"step": "NH3* + Cl* → NH2* + HCl*", "face": "Ru(0001)", "about": "Part of a network of reactions for the thermal atomic layer deposition of Ru on itself. The slab was cut from the crystal at rev-vdW-DF2's lattice (a = 2.711, c = 4.276 Å), and is 6.4 Å thick, with its lowest 50% of atoms held. In rev-vdW-DF2's tests of this slab with Cl, CO and an adatom, a finer k-mesh than the energies' moved an energy of adsorption by up to 0.01 eV (0.5%), a wider cell (where the site was the same) by 0.01 eV (0.6%), and more held layers by 0.07 eV (3.3%), where the percentages are of those energies' mean size.", "method": "Plane-wave PAW DFT in our DFT code. rev-vdW-DF2 made the structures and vibrations, from starts that learned potentials proposed, and r²SCAN+rVV10, optB88-vdW and RPBE are single points on those structures. optB88-vdW is close kin to rev-vdW-DF2, so their agreement shows little, and RPBE has no dispersion, so it binds large fragments too weakly. A star marks what is adsorbed. Each fragment is alone in its cell on a clean face, where a film that grows is crowded and rough. Energies are electronic, with no zero-point energy unless they say so. The slab is Ru64, with its lowest 32 atoms held, in a cell of 1.02 nm² by 22.5 Å, with a dipole correction. Its k-mesh is 2×2 shifted for structures and 3×3 shifted for energies, which are extrapolated from a Gaussian smearing of 0.2 eV. Each energy had a search for lower electronic states. rev-vdW-DF2's also tested for a magnet, and the other methods have spin only where it found one. Reactants and products are each at their lowest found, and apart, from runs that aren't among those timed here.", "search": "The learned potential PET-MAD began 36 scans and 80 guesses with the bonds half made, and refined the lowest. Another learned potential climbed from 32 copies of the lowest tops.", "known_errors": ["Against 9 binding energies of H, O and small molecules on Ru, Rh and Ir, derived from measurements, the mean absolute error was 0.33 eV (29% of the mean size) in rev-vdW-DF2, 0.49 (43%) in r²SCAN+rVV10, 0.33 (29%) in optB88-vdW and 0.29 (25%) in RPBE. In rev-vdW-DF2, all of them were too strong. RPBE's error is mostly that of NH₃ and two alkanes, which it binds too weakly or not at all. In rev-vdW-DF2, 7 differences between them of over 0.2 eV (0.61 on average) were 25% off, and 100% had the right sign. So rev-vdW-DF2 missed our pass mark (0.2 eV and 25%, with differences under 50% off and 85% right in sign). Trends between faces are barely tested. No measured case had a halogen, a precursor or a large ligand, or was on Mo or a compound.", "A random 162 steps were searched again on PET-MAD alone, about three times as hard and from another seed. In rev-vdW-DF2 its top was over 0.1 eV lower (about 14% of a typical barrier) in 24, and that much higher in 11. Only 10 of the lower ones were converged saddles that lead to the products, and those were at most 0.5 eV lower.", "As a test of the program alone, VASP made r²SCAN+rVV10 single points on the same structures for 1099 steps of smaller fragments without spin. Its barriers differed from our DFT code's by a mean 0.004 eV (0.6% of their mean size), and by at most 0.03."], "outcome": "Its barrier is unknown, which doesn't show that the step is slow. DFT converged no saddle on the lowest proposed path, and gave no sound estimate of its top.", "reaction_energy_eV": {"rev-vdW-DF2": 1.83, "r²SCAN+rVV10": 1.95, "optB88-vdW": 1.8, "RPBE": 1.78, "range": "0.17 eV, 9% of their mean size (0.15 eV without RPBE)", "signs": "agree"}, "run_times": ["a search for a fragment's poses with the learned potential PET-MAD (68 atoms): 71 s on 16 vCPUs (AMD EPYC).", "a search for a step's saddles with the learned potential PET-MAD (69 atoms): 2,083 s on 16 vCPUs (AMD EPYC).", "rev-vdW-DF2 search for a saddle and its ends in our DFT code, with the learned potential PET-MAD choosing the steps, 2 runs (69 atoms): 376 to 495 s each on 16 vCPUs (AMD EPYC).", "rev-vdW-DF2 relaxation of a slab in our DFT code (64 atoms): 29 s on 16 vCPUs (AMD EPYC).", "rev-vdW-DF2 single point on a slab in our DFT code, with a search for lower electronic states, 2 runs (64 atoms): 16 to 310 s each on 16 vCPUs (AMD EPYC).", "r²SCAN+rVV10 single point on a slab in our DFT code, with a search for lower electronic states (64 atoms): 130 s on 16 vCPUs (AMD EPYC).", "optB88-vdW single point on a slab in our DFT code, with a search for lower electronic states (64 atoms): 32 s on 16 vCPUs (AMD EPYC).", "RPBE single point on a slab in our DFT code, with a search for lower electronic states (64 atoms): 24 s on 16 vCPUs (AMD EPYC).", "searches for saddles and their ends with a learned potential, and not DFT (69 atoms): 23 s on one shared H100.", "rev-vdW-DF2 relaxation of a held top in our DFT code, with the learned potential PET-MAD choosing the steps (69 atoms): 165 s on 16 vCPUs (AMD EPYC)."]}